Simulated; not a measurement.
{"material": "amorphous SiO₂/largely crystalline HfO₂ with an oxide layer of 75% Ac and 25% Pm", "family": "dipole layers between amorphous silica and largely crystalline hafnia", "design": {"dopant": "Ac", "codopant": "Pm", "share": 25}, "added_cations_1e14_per_cm2": {"Ac": 5.44, "Pm": 1.81}, "method": "Learned potentials made this structure. NEP89 quenched the two films, and PET-MAD relaxed them, and then, with every mass set to 25 u, melted the middle of the stack at 5000 K, held it at 3200 K for 4.5 ps, cooled it to 1400 K in 9 ps and then to 100 K, and relaxed it. r²SCAN in our DFT code at 500 eV (PAW, Γ point, dipole correction) then relaxed it for up to 12 steps, towards 0.12 eV/Å. Atoms tagged 0 stayed where the potentials put them, and those tagged 2 moved as one body. The undoped stacks' and crystalline oxides' values were calculated beforehand in our DFT code, with the same PAW files. A threshold shift is the vacuum step of a blank, which is the same stack with a layer of HfO₂, less this stack's. The learned potential is poor for open 4f shells, so it melted La in place of Pm, and only the DFT relaxation tells the two apart. There Pm is trivalent, with its 4f electrons held in the core, so their levels are left out of the gap.", "check_against_measurements": "This method missed its check: for six elements, differences between mean shifts were 0.32 V off, where 0.25 was allowed and predicting no change gives 0.44. That supports a large change's direction, and not its size. The other quantities are unchecked. No measured shift was compared for Ac. No measured shift was compared for Pm.", "limits": "There is no silicon channel, gate metal or fixed charge, and the layer was put at the interface by hand. The potentials have no explicit long-range electrostatics. PET-MAD's energies favour large dipoles more than r²SCAN's do, so it probably exaggerates differences between layers. The slab's free faces can set its gap. The melt's height is fixed by an assumed volume for each oxide, which the added thickness mostly repeats.", "note": "This is one small glass. Its step scatters from glass to glass by 0.6 to 1.2 V, depending on the layer, so only the mean of many is a prediction. A state's shares are as our DFT code divides it among the atoms, and another division would give other shares.", "caution": "Some of these results are doubtful; see the notes after them.", "zero_of_the_shifts": "The blank only adds HfO₂ to HfO₂, which should shift nothing, yet its vacuum step lies 0.26 ± 0.05 V from that of the stack with no layer, for an unknown cause. So the zero of these shifts is unsure by about that much, and those from the blank were mostly more negative than the measured ones.", "threshold_shift_of_all_cells_V": {"mean": -0.536, "standard_error": 0.059, "cells": 127, "mean_from_the_stack_with_no_layer": -0.267}, "r2SCAN": {"vacuum_step_hafnia_less_silica_eV": -0.349, "slab_gap_eV": 4.097, "highest_filled_state_shares": {"O": 0.95, "Si": 0.0, "Hf": 0.04, "Pm": 0.0, "Ac": 0.01}, "lowest_empty_state_shares": {"O": 0.58, "Si": 0.06, "Hf": 0.26, "Pm": 0.02, "Ac": 0.09}, "threshold_shift_V": -1.195, "largest_force_left_eV_per_angstrom": 0.081, "dopants": {"Ac": {"effective_coordination_number": 6.18, "oxygen_bond_angstrom": 2.56, "share_of_its_oxygens_on_Si": 0.45, "share_of_its_oxygens_on_Hf": 0.7}, "Pm": {"effective_coordination_number": 5.9, "oxygen_bond_angstrom": 2.38, "share_of_its_oxygens_on_Si": 0.75, "share_of_its_oxygens_on_Hf": 0.42}}, "Si_O_Si_bridges": 38, "oxygens_on_one_Si": 20, "O_O_bonds": 0}, "structure_from_the_learned_potentials": {"cell_angstrom": [10.5, 10.5, 30.0], "elements": "O Si Si Si O O O Si O O O O O O O Si O O Si Si O O Si O O Si O O Si O Si O Si O Si O O O Si O O O O O Si Si O O O Si O O O O Si O O Si O O O O O Si O Si O Si Si Si O O O O O Hf O Hf O O Hf Hf Hf Hf Hf O O O Hf O O O O Hf O Hf O O O O O O O O O O O O O Hf O Hf Hf O Hf Hf O O O O Hf Hf O O O Hf O O Hf O Hf Hf Hf O O O Hf O O O O Hf O O Pm O O Ac O O O O Ac Ac O O Ac O Ac O O O Pm Ac", "tags": "11101010011010101100010010001110100001111110111101101010100001010011101011112111111121212122222122121222122212212221111121112221112222112212212111111111111111111111", "positions_angstrom": [[10.252, 3.106, 18.839], [3.525, 0.853, 12.342], [0.785, 5.41, 16.077], [6.634, 8.382, 7.564], [4.81, 0.282, 13.115], [3.826, 2.789, 8.879], [7.803, 6.511, 14.11], [9.465, 2.589, 8.332], [0.504, 2.255, 7.868], [5.222, 5.445, 13.634], [0.795, 8.706, 10.378], [0.215, 10.23, 7.826], [2.795, 10.118, 11.573], [9.564, 5.928, 6.145], [6.829, 9.145, 11.721], [0.152, 10.073, 6.19], [10.258, 3.941, 11.603], [7.552, 4.404, 11.208], [8.408, 1.641, 5.895], [4.251, 2.934, 7.34], [5.741, 6.997, 7.566], [0.353, 10.297, 12.446], [5.97, 5.375, 7.487], [7.142, 5.053, 6.423], [6.36, 6.784, 10.698], [5.689, 0.572, 6.157], [8.088, 7.968, 7.021], [10.138, 7.206, 8.455], [8.78, 3.313, 11.218], [1.801, 4.827, 12.777], [6.284, 5.148, 10.473], [8.391, 1.663, 7.53], [3.671, 3.404, 10.36], [6.766, 9.087, 9.006], [2.854, 0.858, 6.203], [1.548, 0.157, 5.531], [4.211, 0.313, 5.487], [1.102, 0.807, 10.064], [10.277, 7.495, 10.018], [1.142, 9.477, 14.955], [4.814, 4.497, 10.843], [10.38, 5.959, 14.833], [2.2, 4.134, 10.372], [4.683, 4.481, 7.04], [6.085, 2.677, 17.572], [10.438, 9.635, 13.939], [9.652, 8.238, 13.7], [9.056, 2.46, 9.881], [3.076, 2.492, 6.278], [5.502, 9.538, 16.363], [0.5, 6.225, 10.74], [6.43, 4.784, 8.923], [8.764, 7.839, 10.492], [9.149, 4.119, 7.936], [7.182, 8.262, 10.436], [2.651, 0.53, 7.813], [2.68, 1.492, 13.601], [9.586, 7.378, 6.922], [9.504, 0.503, 5.497], [8.792, 3.213, 5.496], [6.974, 1.133, 5.307], [3.781, 2.127, 11.354], [6.045, 9.573, 6.652], [1.246, 10.054, 11.104], [5.433, 1.809, 7.194], [8.686, 4.574, 6.442], [8.57, 2.289, 12.413], [9.157, 7.089, 14.76], [1.092, 4.853, 11.324], [1.196, 0.878, 8.447], [6.656, 9.791, 15.203], [10.424, 8.464, 6.024], [9.065, 3.162, 14.973], [3.334, 7.333, 13.95], [1.238, 7.828, 21.006], [9.432, 2.981, 17.0], [10.053, 1.433, 22.878], [3.63, 4.282, 17.23], [5.062, 5.328, 20.592], [8.55, 4.886, 17.018], [3.305, 5.377, 13.984], [3.323, 4.226, 20.555], [9.846, 9.171, 20.507], [6.474, 6.976, 20.315], [6.553, 5.212, 24.267], [8.18, 7.861, 21.069], [4.804, 9.164, 24.631], [4.795, 2.747, 21.109], [4.804, 7.796, 23.161], [0.796, 3.803, 16.229], [3.048, 3.962, 22.681], [6.552, 6.68, 22.872], [10.056, 3.961, 22.684], [10.052, 5.21, 24.27], [3.05, 1.432, 22.876], [10.27, 4.011, 20.597], [4.8, 3.915, 24.631], [1.305, 9.161, 24.633], [6.113, 10.061, 17.757], [10.052, 6.68, 22.876], [10.022, 8.213, 18.762], [1.304, 3.914, 24.643], [1.302, 1.103, 24.693], [8.302, 1.107, 24.692], [3.743, 0.224, 19.773], [8.299, 6.359, 24.69], [6.56, 3.959, 22.684], [4.804, 1.105, 24.685], [5.667, 4.291, 17.302], [4.803, 2.546, 23.16], [6.56, 9.209, 22.678], [2.882, 9.145, 20.481], [1.302, 7.795, 23.158], [1.301, 6.357, 24.691], [8.303, 7.798, 23.159], [1.309, 6.673, 19.262], [6.341, 2.389, 19.127], [4.734, 2.058, 16.933], [1.358, 2.721, 20.997], [9.955, 5.782, 19.66], [10.052, 10.458, 24.264], [4.302, 1.644, 14.959], [3.026, 5.681, 18.504], [4.091, 10.293, 15.889], [3.054, 6.681, 22.876], [6.555, 10.461, 24.263], [10.055, 9.21, 22.677], [3.191, 3.171, 18.792], [6.566, 3.796, 20.59], [7.113, 7.618, 18.588], [1.302, 2.548, 23.167], [8.304, 2.55, 23.165], [3.052, 10.457, 24.263], [8.308, 3.915, 24.642], [10.309, 1.166, 17.009], [3.589, 3.618, 15.192], [3.051, 5.21, 24.268], [6.556, 1.432, 22.873], [7.473, 2.237, 16.871], [4.804, 6.357, 24.694], [8.306, 9.164, 24.634], [8.765, 6.483, 18.181], [3.052, 9.209, 22.676], [1.594, 5.206, 20.662], [2.654, 8.267, 16.201], [9.377, 0.265, 14.409], [8.864, 7.647, 16.249], [1.585, 1.379, 18.862], [4.844, 8.195, 20.858], [1.063, 10.263, 20.406], [2.454, 8.346, 18.666], [6.012, 2.269, 14.293], [0.282, 2.372, 13.82], [5.661, 7.832, 13.61], [0.476, 6.322, 17.353], [5.052, 7.985, 16.14], [6.104, 0.116, 20.215], [2.41, 5.738, 15.844], [7.036, 4.372, 14.967], [8.558, 10.404, 19.665], [7.48, 5.317, 19.681], [8.377, 2.994, 21.065], [7.249, 0.58, 13.231], [8.615, 9.957, 17.185]]}, "structure_after_r2SCAN": {"cell_angstrom": [10.5, 10.5, 30.0], "elements": "O Si Si Si O O O Si O O O O O O O Si O O Si Si O O Si O O Si O O Si O Si O Si O Si O O O Si O O O O O Si Si O O O Si O O O O Si O O Si O O O O O Si O Si O Si Si Si O O O O O Hf O Hf O O Hf Hf Hf Hf Hf O O O Hf O O O O Hf O Hf O O O O O O O O O O O O O Hf O Hf Hf O Hf Hf O O O O Hf Hf O O O Hf O O Hf O Hf Hf Hf O O O Hf O O O O Hf O O Pm O O Ac O O O O Ac Ac O O Ac O Ac O O O Pm Ac", "tags": "11101010011010101100010010001110100001111110111101101010100001010011101011112111111121212122222122121222122212212221111121112221112222112212212111111111111111111111", "positions_angstrom": [[9.884, 3.354, 18.888], [3.441, 0.895, 12.35], [0.651, 5.794, 16.17], [6.634, 8.382, 7.564], [4.717, 0.266, 13.079], [3.826, 2.789, 8.879], [7.623, 6.776, 14.136], [9.465, 2.589, 8.332], [0.504, 2.255, 7.868], [4.971, 5.73, 13.639], [0.722, 8.72, 10.424], [0.215, 10.23, 7.826], [2.664, 10.154, 11.634], [9.564, 5.928, 6.145], [6.806, 9.238, 11.712], [0.152, 10.073, 6.19], [10.253, 3.9, 11.649], [7.576, 4.45, 11.191], [8.408, 1.641, 5.895], [4.251, 2.934, 7.34], [5.741, 6.997, 7.566], [0.19, 10.418, 12.418], [5.97, 5.375, 7.487], [7.142, 5.053, 6.423], [6.324, 6.813, 10.676], [5.689, 0.572, 6.157], [8.088, 7.968, 7.021], [10.138, 7.206, 8.455], [8.774, 3.306, 11.252], [1.738, 5.043, 12.748], [6.285, 5.172, 10.476], [8.391, 1.663, 7.53], [3.664, 3.409, 10.37], [6.766, 9.087, 9.006], [2.854, 0.858, 6.203], [1.548, 0.157, 5.531], [4.211, 0.313, 5.487], [1.059, 0.817, 10.046], [10.23, 7.496, 10.03], [0.917, 9.822, 14.966], [4.826, 4.49, 10.838], [10.248, 6.206, 14.889], [2.184, 4.118, 10.408], [4.683, 4.481, 7.04], [5.865, 3.099, 17.54], [10.241, 9.749, 13.889], [9.626, 8.299, 13.602], [9.051, 2.481, 9.881], [3.076, 2.492, 6.278], [5.254, 9.881, 16.394], [0.422, 6.183, 10.675], [6.43, 4.784, 8.923], [8.72, 7.841, 10.486], [9.149, 4.119, 7.936], [7.151, 8.291, 10.468], [2.651, 0.53, 7.813], [2.602, 1.649, 13.542], [9.586, 7.378, 6.922], [9.504, 0.503, 5.497], [8.792, 3.213, 5.496], [6.974, 1.133, 5.307], [3.792, 2.101, 11.307], [6.045, 9.573, 6.652], [1.13, 10.098, 11.135], [5.433, 1.809, 7.194], [8.686, 4.574, 6.442], [8.442, 2.296, 12.427], [9.01, 7.306, 14.753], [1.041, 4.849, 11.324], [1.196, 0.878, 8.447], [6.409, 10.094, 15.219], [10.424, 8.464, 6.024], [9.001, 3.586, 14.953], [3.08, 7.649, 14.008], [0.99, 8.273, 20.984], [9.202, 3.446, 17.011], [9.792, 1.931, 22.853], [3.374, 4.647, 17.233], [4.812, 5.793, 20.55], [8.347, 5.318, 16.962], [3.081, 5.682, 14.025], [3.048, 4.682, 20.502], [9.594, 9.625, 20.467], [6.218, 7.441, 20.258], [6.292, 5.71, 24.242], [7.913, 8.356, 21.041], [4.544, 9.662, 24.606], [4.545, 3.23, 21.087], [4.544, 8.294, 23.136], [0.696, 4.225, 16.527], [2.788, 4.46, 22.656], [6.292, 7.178, 22.847], [9.796, 4.459, 22.659], [9.792, 5.708, 24.244], [2.79, 1.93, 22.85], [10.012, 4.4, 20.568], [4.539, 4.413, 24.606], [1.045, 9.659, 24.608], [5.907, 10.479, 17.736], [9.791, 7.178, 22.851], [9.756, 8.61, 18.76], [1.044, 4.412, 24.618], [1.041, 1.601, 24.668], [8.042, 1.605, 24.667], [3.506, 0.642, 19.742], [8.038, 6.857, 24.665], [6.299, 4.457, 22.658], [4.543, 1.603, 24.66], [5.416, 4.687, 17.231], [4.543, 3.044, 23.135], [6.3, 9.707, 22.653], [2.652, 9.57, 20.428], [1.041, 8.293, 23.133], [1.041, 6.855, 24.666], [8.043, 8.296, 23.134], [1.068, 7.096, 19.27], [6.132, 2.864, 19.098], [4.547, 2.407, 16.915], [1.122, 3.179, 20.968], [9.738, 6.114, 19.531], [9.792, 10.956, 24.239], [4.119, 1.959, 14.971], [2.782, 6.003, 18.596], [3.829, 10.623, 15.916], [2.794, 7.179, 22.851], [6.294, 10.959, 24.238], [9.794, 9.708, 22.652], [2.996, 3.529, 18.788], [6.304, 4.272, 20.565], [6.886, 8.065, 18.536], [1.041, 3.046, 23.142], [8.044, 3.048, 23.14], [2.791, 10.955, 24.238], [8.047, 4.413, 24.617], [10.132, 1.647, 16.701], [3.295, 3.871, 15.193], [2.791, 5.708, 24.242], [6.296, 1.93, 22.848], [7.254, 2.686, 16.815], [4.544, 6.856, 24.668], [8.046, 9.662, 24.609], [8.522, 6.917, 18.136], [2.791, 9.707, 22.651], [1.31, 5.651, 20.694], [2.459, 8.593, 16.161], [9.058, 0.275, 14.347], [8.714, 8.022, 16.18], [1.345, 1.798, 18.802], [4.591, 8.656, 20.847], [0.832, 10.682, 20.353], [2.249, 8.728, 18.609], [5.804, 2.447, 14.179], [0.142, 2.308, 14.152], [5.432, 8.133, 13.651], [0.34, 6.853, 17.318], [4.775, 8.334, 16.218], [5.89, 0.578, 20.203], [2.283, 6.104, 15.923], [6.856, 4.595, 14.841], [8.362, 10.865, 19.591], [7.249, 5.791, 19.679], [8.107, 3.463, 21.067], [7.033, 0.728, 13.216], [8.392, 10.333, 17.093]]}, "notes_on_the_results": {"known_limit": "Where our DFT code holds a lanthanide's 4f shell in the core, it uses pslibrary's PAW files with an added f projector. That projector was set by agreement with VASP, so a repeat in VASP isn't wholly independent. "}, "run_times": ["melt and quench of 2 cells with the learned potential PET-MAD, 64 runs (164 atoms): 2,032 to 6,404 s each on 4 vCPUs (AMD EPYC, Intel Xeon).", "r²SCAN relaxation in our DFT code, 127 runs (164 atoms): 385 to 2,608 s each on 16 vCPUs (AMD EPYC, Intel Xeon).", "HSE06 single point in our DFT code, 4 runs (164 atoms): 927 to 1,540 s each on 16 vCPUs (AMD EPYC)."]}